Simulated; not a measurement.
{"property": "adsorption energy", "adsorbate": "Hf(NEt2)4", "adsorbate_name": "tetrakis(diethylamido)hafnium", "adsorbate_formula": "C16H40HfN4", "surface": "bare W(110)", "series": ["Adsorption of compounds of Hf on bare W(110), changing the ligands", "Adsorption of Hf(NEt2)4 on the close-packed faces of bare metals, changing the metal", "Adsorption of Hf(NEt2)4 on the metals, nitrides and oxides that meet in selective deposition, changing the surface"], "definition": "The energy of the slab with one adsorbate, less those of the relaxed clean slab and the free adsorbate, so that a negative one means binding. It has no zero-point, thermal or spin–orbit term.", "method": "Plane-wave PAW DFT, with a dipole correction and Gaussian smearing of 0.2 eV, extrapolated to none. r²SCAN+rVV10 relaxed the slabs at a cutoff of 570 eV with a shifted 2×2 mesh, and their energies are single points with a shifted 3×3 mesh. rev-vdW-DF2 and vdW-DF2 each relaxed the lowest structure and its references again, with no search of its own (so a looser form may be lower in it) and with the slab scaled to its own lattice, at 510 eV (570 for vdW-DF2). The free adsorbate is in a box, at Γ with 0.01 eV of smearing, relaxed from a conformer that the learned potential OrbMol chose. The DFT code's cutoffs are the middle of a smooth edge, and its single points have its search for lower electronic states. The slab's runs have no spin.", "slab": "The slab was cut from the bulk crystal, with 4 atomic layers. The lowest 2 are held at the bulk's places. Its pattern was then repeated in a wider cell. Its cell has 84 W, and one adsorbate on one side, which is 0.67 per nm².", "search": "The learned potential PET-MAD with D3 and another learned potential proposed poses from 240 starts and 48 further moves. DFT took a few steps in 10 trials, and went on to relax 4. The search was for the whole molecule, and didn't look for its reactions, whose products may lie much lower. Starts were put in contact, so a barrier may lie between the gas and a structure here.", "known_errors": "Against 16 measured energies of NH₃ and small organic molecules on Cu, Ag, Au and Pt, r²SCAN+rVV10 failed our check. It missed them by 0.22 eV on average (31% of their mean), always binding too strongly, and changes between like cases by 0.22 eV (42%). The other methods' errors in the energies were 11% in rev-vdW-DF2, 34% in vdW-DF2 and 55% in RPBE (4 cases). None of those adsorbates had Hf. Against the RPA on its own structures, on Cu, Ru, Mo and TiN, r²SCAN+rVV10 bound molecules more strongly by 0.42 eV on average (44%, in 38 cases), and atoms and radicals by 0.45 eV (12%, in 17). rev-vdW-DF2 did so by 21% and 13%. In 70 random cases, two searches that were at least as thorough as this one differed by over 0.05 eV in five (by up to 1.2 eV, or about 50%), and in a sixth only one of them found a minimum with the molecule whole. So a lower structure is missed in a few per cent or more. In 25 cases, 1.3 to 2 times the area moved the energy by 0.02 eV on average (1%), and 0.19 at most. On ten metallic faces two more held layers moved CO's and O's energies by 0.06 eV on average (2%), and by 0.13 at most.", "adsorption_energy_eV": {"r²SCAN+rVV10": -3.18, "rev-vdW-DF2": -2.61, "vdW-DF2": -0.72}, "agreement": "The 3 functionals agree on the sign. They span 2.46 eV, or 77% of r²SCAN+rVV10's value.", "log10_of_the_desorption_rate_per_s": {"about": "Only an estimate, which takes the binding energy for the barrier. Its prefactor of 1e16 per second is assumed, and could be off by two or three powers of ten. Each 0.1 eV of error in the energy is about another, and r²SCAN+rVV10 mostly binds too strongly, so the true rate is probably higher, and may lie outside the range. A reaction may come first.", "150 °C": {"r²SCAN+rVV10": -22, "range_over_the_functionals": [-22, 7]}, "300 °C": {"r²SCAN+rVV10": -12, "range_over_the_functionals": [-12, 10]}}, "in_r²SCAN+rVV10": {"geometry": {"about": "A bond here is a distance within 0.4 Å of the sum of two covalent radii, or 0.3 Å with H.", "binding": "3 of its N are each bonded to 1 W of the surface; 3 of its H are each bonded to 1 W of the surface. Within the adsorbate 1 Hf–H bond formed.", "bonds_to_the_surface": {"adsorbate N (which had bonds to 2 C and 1 Hf) to surface W": {"ang": [2.28, 2.37, 2.43], "bond_index_ICOBI": [0.41, 0.36, 0.3]}, "adsorbate H (which had bonds to 1 C) to surface W": {"ang": [2.09, 2.13, 2.21], "bond_index_ICOBI": [0.08, 0.07, 0.06]}}, "height_of_its_lowest_N_over_the_outermost_W_ang": 2.4, "its_most_changed_bonds_free_and_adsorbed_ang": {"Hf–N": [[2.051, 2.203], [2.036, 2.171], [2.04, 2.142], [2.041, 2.113]], "C–H": [[1.099, 1.142], [1.091, 1.117], [1.101, 1.125], [1.104, 1.091]], "C–N": [[1.447, 1.49], [1.456, 1.486], [1.456, 1.48], [1.459, 1.48]]}, "largest_move_in_the_slab_but_for_H_ang": {"W": 0.19}, "shortest_distance_to_its_periodic_images_ang": 4.3}, "parts_of_the_energy_eV": {"straining_the_slab": 0.54, "straining_the_adsorbate": 2.59, "between_its_periodic_images_without_the_slab": -0.04, "joining_the_two_in_those_shapes": -6.27}, "rVV10's_term_within_the_whole_eV": -1.94, "bader_charges_e": {"net_on_the_adsorbate's_atoms": -0.44, "at_its_closest_bonds_before_and_after": {"adsorbate N (which had bonds to 2 C and 1 Hf)": [-1.27, -1.24], "adsorbate H (which had bonds to 1 C)": [-0.03, -0.04], "surface W": [-0.06, 0.16]}}, "dipole_of_the_free_adsorbate_debye": 0.57, "work_function_clean_and_covered_eV": [4.99, 3.07], "d_band_centre_of_the_clean_site_from_the_fermi_level_eV": {"W": 0.01}, "other_relaxed_structures": [{"binding": "Its Hf is bonded to 1 W of the surface; 3 of its N are each bonded to 1 W of the surface; 4 of its H are each bonded to 1 W of the surface.", "closest_bonds": ["adsorbate Hf (which had bonds to 4 N) to surface W, 3.01 Å", "adsorbate N (which had bonds to 2 C and 1 Hf) to surface W, 2.34 Å"], "energy_from_the_same_zero_eV": -3.13}, {"binding": "Its Hf is bonded to 2 W of the surface; 2 of its N are each bonded to 1 W of the surface; 3 of its H are each bonded to 1 W of the surface.", "closest_bonds": ["adsorbate Hf (which had bonds to 4 N) to surface W, 3.11 Å", "adsorbate Hf (which had bonds to 4 N) to surface W, 3.21 Å"], "energy_from_the_same_zero_eV": -3.06}, {"binding": "Its Hf is bonded to 2 W of the surface; 2 of its N are each bonded to 1 W of the surface; 3 of its H are each bonded to 1 W of the surface; 1 of its C is bonded to 1 W of the surface.", "closest_bonds": ["adsorbate Hf (which had bonds to 4 N) to surface W, 3.08 Å", "adsorbate N (which had bonds to 2 C and 1 Hf) to surface W, 2.18 Å"], "energy_from_the_same_zero_eV": -2.91}], "structure": {"about": "In Å, from the slab's nearest atom, with z along the outward normal.", "cell_ang": [[12.938, 0.0, 0.0], [-5.986, 11.47, 0.0], [0.0, 0.0, 31.0]], "adsorbate": ["Hf -1.34 -2.47 2.74", "C 0.04 -1.79 6.82", "C -0.36 -2.84 5.79", "N -1.40 -2.43 4.85", "C -2.60 -1.97 5.56", "C -3.16 -2.93 6.61", "H 0.35 -0.86 6.35", "H -0.76 -1.57 7.52", "H 0.89 -2.16 7.41", "H 0.53 -3.11 5.21", "H -0.65 -3.75 6.33", "H -2.42 -1.00 6.05", "H -3.39 -1.78 4.82", "H -3.30 -3.94 6.22", "H -2.50 -3.01 7.48", "H -4.12 -2.56 6.97", "C -4.61 -0.11 3.13", "C -3.16 0.33 3.18", "N -2.15 -0.48 2.46", "C -0.82 0.13 2.70", "C -0.57 1.00 3.93", "H -5.12 0.23 4.04", "H -4.75 -1.18 3.04", "H -5.18 0.36 2.31", "H -3.11 1.37 2.79", "H -2.87 0.38 4.23", "H -0.56 0.83 1.84", "H -0.03 -0.66 2.71", "H -0.78 0.47 4.86", "H -1.16 1.92 3.89", "H 0.48 1.28 3.92", "C 2.21 -1.40 4.07", "C 1.96 -2.03 2.70", "N 0.76 -2.85 2.49", "C 0.88 -4.25 2.99", "C 2.17 -4.70 3.64", "H 1.33 -0.86 4.42", "H 2.49 -2.13 4.83", "H 3.03 -0.69 3.96", "H 2.85 -2.60 2.41", "H 1.88 -1.16 2.01", "H 0.73 -4.95 2.14", "H 0.05 -4.47 3.68", "H 2.07 -5.75 3.89", "H 3.02 -4.63 2.94", "H 2.42 -4.15 4.55", "C -2.07 -6.08 4.23", "C -2.07 -5.67 2.76", "N -2.52 -4.31 2.43", "C -3.76 -4.00 3.18", "C -4.93 -4.92 2.96", "H -3.07 -6.20 4.64", "H -1.53 -5.36 4.84", "H -1.57 -7.05 4.31", "H -1.07 -5.82 2.35", "H -2.74 -6.40 2.22", "H -4.07 -2.98 2.89", "H -3.52 -3.99 4.24", "H -5.69 -4.74 3.73", "H -4.68 -5.98 2.98", "H -5.51 -4.69 2.03"], "nearest_atoms_of_the_slab": ["W 0.00 0.00 0.00", "W -4.87 -4.94 0.02", "W 2.73 -1.64 0.03", "W 0.41 -5.51 -0.02", "W -2.33 -3.83 0.21", "W -2.13 -6.61 0.03", "W -5.21 0.53 0.01", "W -2.52 -1.10 0.20", "W 0.23 -2.80 0.12", "W -0.20 2.74 0.00", "W -2.72 1.66 -0.03", "W 2.94 -4.42 -0.04", "W -7.36 -6.04 0.01", "W 2.52 1.09 0.00", "W -5.03 -2.19 -0.01", "W -7.53 -3.29 0.00", "W -4.65 -7.69 0.00", "W -7.72 -0.56 0.01", "W -5.40 3.25 0.01", "W -1.93 -9.32 0.03", "W 3.09 -7.12 0.02"]}}, "as_the_other_functionals_relaxed_it": {"rev-vdW-DF2": {"lattice_longer_by_percent": 0.3, "bond_from_its_N_to_W_ang": 2.29}, "vdW-DF2": {"lattice_longer_by_percent": 2.7, "binding": "1 of its N is bonded to 1 W of the surface.", "bond_from_its_N_to_W_ang": 2.52}}, "orbital_levels_from_the_vacuum_eV": {"about": "An empty level within 1.2 eV of the vacuum is left out.", "r²SCAN+rVV10": {"free_adsorbate": {"highest_filled": -4.54}}}, "runs_below": "They are those on the slab with its adsorbate, and any that ran out of memory. The references' had like inputs, and are left out with their warnings. The first steps were stopped after six on purpose, which the DFT code can call a failure.", "run_times": ["relaxations with a learned potential, and not DFT (145 atoms): 35 s on one shared H100.", "search for poses with the learned potential PET-MAD-S 1.6.0 and D3 (145 atoms): 3,185 s on 16 vCPUs (AMD EPYC).", "r²SCAN+rVV10 first steps from several poses in the DFT code, 3 runs (145 atoms): 1,471 to 2,820 s each on 8 vCPUs (AMD EPYC).", "r²SCAN+rVV10 relaxation, 4 runs (145 atoms): 591 to 2,660 s each on 8 vCPUs (AMD EPYC).", "run in the DFT code that needed more memory: 848 s on 16 vCPUs (AMD EPYC).", "r²SCAN+rVV10 single point (145 atoms): 634 s on 32 vCPUs (AMD EPYC).", "r²SCAN+rVV10 single point, 3 runs (145 atoms): 551 to 587 s each on 16 vCPUs (AMD EPYC).", "rev-vdW-DF2 relaxation (145 atoms): 989 s on 8 vCPUs (AMD EPYC).", "rev-vdW-DF2 single point (145 atoms): 205 s on 16 vCPUs (AMD EPYC).", "run in the DFT code that needed more memory, 2 runs: 37 to 134 s each on 8 vCPUs (AMD EPYC).", "vdW-DF2 relaxation (145 atoms): 871 s on 16 vCPUs (AMD EPYC).", "vdW-DF2 single point (145 atoms): 236 s on 16 vCPUs (AMD EPYC)."]}